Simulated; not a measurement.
{"formula": "BaGa4O7", "space_group": "P6_3/m", "property": "Seebeck coefficient against doping and temperature", "of": {"carriers": "electrons"}, "method": {"name": "Boltzmann equation at a constant relaxation time, on HSE06's bands with spin–orbit coupling, as our own script fitted them to its levels and r²SCAN's", "program": "The DFT code and BoltzTraP2 26.3.1", "known_error": "In our only tests with gaps over 1 eV in r²SCAN, on three oxides and TiCoSb, whose gaps reach 2.2 eV, it fell short of all 14 measured coefficients, typically by a third. Our checks add no k-points between the lines that a note describes, so a value can occasionally be off by several times what they show, above all where many bands cross near an edge, as in a supercell."}, "notes": ["Each mass is that of one parabolic band with as many electrons and the same conductivity or Seebeck coefficient.", "The values without an axis are for grains of all orientations side by side.", "While one sign of carrier conducts, the coefficient depends on how the relaxation time changes with energy, and not on its length. The second set of values has scattering in proportion to the density of states, which in doped crystals missed measurements by more, nearly always falling short, and sometimes had the wrong sign.", "The highest power factor is sought among the dopings of 10¹⁷ to 10²¹ per cm³ that give the coefficient the carriers' own sign, and leave the Fermi level within 0.5 eV of the gap.", "Doping only moves the Fermi level in the static crystal's bands, which is crude at 10²¹ per cm³. Phonon drag and polarons are left out, and whether the crystal can be so doped or so heated isn't calculated.", "The remaining notes are on the crystal's structure and ground state.", "The gap in r²SCAN is typically 20 to 30% too narrow, by our tests."], "caution": "The crystal's structure or ground state is in some doubt; see the notes after the results.", "structure": {"cell": {"a": 5.08, "c": 13.707}, "sites": [["Ba", "2c", "1/3", "2/3", 0.25], ["Ga", "4e", 0, 0, 0.115], ["Ga", "4f", "1/3", "2/3", 0.5067], ["O", "2a", 0, 0, 0.25], ["O", "12i", 0.0076, 0.3557, 0.081]], "relaxed_in": "r²SCAN", "starting_structure": "a guess, made by putting other elements into another crystal's structure, and relaxing or resizing it with learned potentials"}, "values": {"net_doping_per_cm3": [1e+18, 1e+19, 1e+20, 1e+21], "seebeck_coefficient_microvolt_per_K": {"300 K": [-347, -164, -45, null], "600 K": [-438, -245, -88, null], "900 K": [-492, -296, -124, null]}, "seebeck_coefficient_with_scattering_by_density_of_states_microvolt_per_K": {"300 K": [-303, -125, -25, null], "600 K": [-390, -200, null, null], "900 K": [-442, -248, -84, null]}, "seebeck_coefficient_by_axis_microvolt_per_K": {"a": {"300 K": [-348, -164, -46, null], "600 K": [-438, -245, -88, null], "900 K": [-492, -296, -124, null]}, "c": {"300 K": [-346, -163, null, null], "600 K": [-438, -245, null, null], "900 K": [-492, -296, null, null]}}, "conductivity_over_relaxation_time_1e18_per_ohm_m_s": {"300 K": [0.086, 0.85, 8.0, null], "600 K": [0.084, 0.83, 7.9, null], "900 K": [0.082, 0.81, 7.8, null]}, "conductivity_over_relaxation_time_by_axis_1e18_per_ohm_m_s": {"a": {"300 K": [0.089, 0.88, 8.3, null], "600 K": [0.087, 0.86, 8.2, null], "900 K": [0.084, 0.84, 8.0, null]}, "c": {"300 K": [0.081, 0.8, 7.4, null], "600 K": [0.078, 0.78, 7.3, null], "900 K": [0.076, 0.76, 7.3, null]}}, "fermi_level_above_the_conduction_band_bottom_eV": {"300 K": [-0.04, 0.04, 0.23, null], "600 K": [-0.13, 0.0, 0.22, null], "900 K": [-0.25, -0.06, 0.21, null]}, "conductivity_mass_in_electron_masses": {"300 K": [0.33, 0.33, 0.35, null], "600 K": [0.34, 0.34, 0.36, null], "900 K": [0.34, 0.35, 0.36, null]}, "seebeck_mass_in_electron_masses": {"300 K": [0.32, 0.32, 0.32, null], "600 K": [0.32, 0.33, 0.33, null], "900 K": [0.33, 0.33, 0.34, null]}, "highest_power_factor_over_relaxation_time_1e10_W_per_m_K2_s": {"300 K": 2.4, "600 K": null, "900 K": 12}, "doping_at_that_power_factor_per_cm3": {"300 K": 2e+19, "600 K": null, "900 K": 9e+19}, "seebeck_coefficient_at_that_power_factor_microvolt_per_K": {"300 K": -128, "600 K": null, "900 K": -131}, "gap_of_these_bands_eV": 4.89}, "ground_state": {"method": "r²SCAN", "program": "dft", "energy_above_hull_meV_per_atom": 0, "magnetic_order": "none"}, "notes_on_the_results": {"notes": ["The bands are r²SCAN's, corrected by a fit to HSE06's own levels at 38 k-points. Near the edges the fit misses a point that is left out of it by about 3 meV, on average.", "The bands have a gap of 4.89 eV, against a gap of 3.82 eV in r²SCAN with spin–orbit coupling.", "The sums count the calculated bands' states within 1.2 eV of the band edges, with BoltzTraP2's limit on the Fermi function's argument (fd._FD_XMAX) set to 60. For the second set, our script finds the mean squared velocity at each energy in bins of 0.005 meV, on up to eight randomly shifted k-meshes.", "BoltzTraP2 interpolated the bands from 154 k-points that symmetry leaves distinct, and misses further points near the edges by about 4 meV. The crystal's lattice planes lie up to 13.7 Å apart, so each k-point near a band edge was put on a line of 12 across the zone, at right angles to those planes. As a check, the sums were repeated with lines of half as many, and with a Fourier series that is smoother from one line to the next, each time with other random shifts. That changes the given tables of Seebeck coefficients and conductivities by 5% or less, with a coefficient's size taken as at least 86 μV/K and at most 500. Any that it changes by over 5%, or doesn't give, is null, as is an axis's coefficient wherever its conductivity is. So is any mass or power factor that rests on one, or itself changes by over 10%, or whose best doping isn't settled.", "A Seebeck coefficient is also null where the Fermi level would lie over 0.5 eV beyond the gap, which wasn't calculated.", "The remaining notes are on the crystal's structure and ground state.", "Learned potentials relaxed some other structures of this formula and put them higher, and DFT didn't calculate them, so one may still be lower."]}, "run_times": {"this_property": ["r²SCAN+SOC single point with band energies, 6 runs (24 atoms, 50 k-points): from 17 s (bands at 8 k-points) to 72 s (bands at 45 k-points) on 16 vCPUs, summing to 4.5 min.", "Gaussian-process model of a hybrid's correction to the bands, 3 runs: 1 to 2 s each on 4 vCPUs (AMD EPYC), summing to 5 s.", "HSE06+SOC single point with band energies, 5 runs (24 atoms, 32 k-points, bands at 6 k-points, light settings): 2.8 to 4.1 min each on 32 vCPUs (AMD EPYC), summing to 16 min.", "BoltzTraP2, band interpolation and Boltzmann transport, 3 runs (24 atoms, 20 bands): from 70 s (94 irreducible k-points) to 78 s (154 irreducible k-points) on 4 vCPUs (AMD EPYC), summing to 3.7 min.", "Together these used 10 vCPU-hours."]}}